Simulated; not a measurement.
{"formula": "Sr2Ca6Ru", "space_group": "Fm-3m", "property": "magnetic moments under pressure", "method": {"name": "r²SCAN, from cells of slightly less and more volume with the shape and atoms relaxed, at 0 K", "program": "dft", "known_error": "In our tests of r²SCAN on three strongly magnetic metals, the net moment's fall with pressure was within 12% of the measured one in two of them, but three times too small in YFe₂, and in 29 crystals whose d ln m/d ln V was 1 or more, another meta-GGA found no magnetic order in half, and typically differed by a factor of two in the rest."}, "notes": ["The remaining notes are on the crystal's structure and ground state.", "r²SCAN can give a metal moments that are too large, or that the real one lacks, and can choose the wrong order."], "caution": "The crystal's structure or ground state is in some doubt; see the notes after the results.", "structure": {"cell": {"a": 11.442}, "sites": [["Sr", "8c", 0.25, 0.25, 0.25], ["Ca", "24e", 0.2404, 0, 0], ["Ru", "4a", 0, 0, 0]], "relaxed_in": "r²SCAN", "starting_structure": "a calculated one from the Alexandria database"}, "values": {"hydrostatic_bulk_modulus_GPa": 16.0}, "ground_state": {"method": "r²SCAN", "program": "dft", "energy_above_hull_meV_per_atom": 42, "magnetic_order": "ferromagnetic", "kind_of_order_is_decided_in_this_method": false}, "notes_on_the_results": {"notes": ["With 2% less and more volume (steps of 0.02 in ln V), and the shape and atoms relaxed, in the same magnetic order, the pressure changes by +0.34 and −0.30 GPa, which is a bulk modulus of 16.0 GPa.", "The integral of the spin density's size, which is 0.31 μB per atom, changes by +0.45% when squeezed and by −0.79% when stretched, so d ln m/d ln V is −0.31. The net moment changes by +0.040 and −0.045 μB per formula unit.", "The remaining notes are on the crystal's structure and ground state.", "The magnetic order is undecided, since a rougher run with opposed spins, which are slight within the atomic spheres, ended near or below parallel spins and wasn't followed up.", "The ground state leaves out spin–orbit coupling, which is strong on Ru, and can change or remove the moments, and with them the order and any gap."]}, "run_times": {"this_property": ["r²SCAN relaxation in a fixed cell, 3 runs (9 atoms, 6×6×6 k-mesh, spin-polarised): from 19 s (1 step) to 41 s (3 steps) on 16 vCPUs (AMD EPYC), summing to 91 s."]}}